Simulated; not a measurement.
{"formula": "ZnIn2O4", "space_group": "Fd-3m", "property": "relaxed structure and formation energy", "method": {"name": "r²SCAN", "program": "dft", "known_error": "On oxides and halides in our tests, it missed measured formation enthalpies by 0.07 eV per atom and volumes by 1% on average. Its competing phases and elements may have used any of our builds. Put on one zero, their energies agreed within 0.13 meV per atom in nine of ten, but about one magnetic run in fifty ended in another state."}, "notes": ["A learned potential took the relaxation's first steps, and DFT finished it. No distortion of lower symmetry was looked for, except any that an order of spins or orbitals brings, so the crystal may be unstable against one.", "The hull is built from a list of measured and predicted phases of these elements, in the same method. Most of those were relaxed by a learned potential and then loosely by DFT, which in a few left the potential's cell as it was.", "The formation energy is relative to hcp Zn, tetragonal In and O₂ molecules.", "The relaxed crystal is itself among the listed phases, one from the Materials Project.", "The gap of an oxide of Zn, Cd, In or tetravalent Sn in r²SCAN is often half the real one."], "caution": "Some of these results are doubtful; see the notes after them.", "values": {"formation_energy_eV_per_atom": -1.756, "energy_above_hull_meV_per_atom": 33, "cohesive_energy_eV_per_atom": 4.28, "band_gap_eV": 1.92, "gap_is_direct": false, "least_direct_gap_eV": 1.94, "density_g_per_cm3": 6.71, "volume_Å3_per_atom": 12.7, "magnetic_order": "none", "dimensions_of_bonding": 3, "is_polar": false, "nearest_neighbours_Å": {"Zn–O": 2.02, "In–O": 2.18}, "neighbours": {"Zn": "4 O at 2.02 Å [ZnO₄ tetrahedron]", "In": "6 O at 2.18 Å [InO₆ octahedron]", "O": "1 Zn at 2.02 Å and 3 In at 2.18 Å"}, "shortest_distances_of_other_pairs_Å": {"In–In": 3.16, "Zn–In": 3.7, "Zn–Zn": 3.86}, "lowest_mixture_of_other_formulas": [{"formula": "In2O3", "space_group": "Ia-3", "share_of_atoms": 0.714, "formation_energy_eV_per_atom": -1.851, "structure_is_from": "the Materials Project"}, {"formula": "ZnO", "space_group": "P6_3mc", "share_of_atoms": 0.286, "formation_energy_eV_per_atom": -1.636, "structure_is_from": "the Materials Project"}], "energy_above_that_mixture_meV_per_atom": 33}, "structure": {"origin_choice": 2, "cell": {"a": 8.925}, "sites": [["Zn", "8a", 0.125, 0.125, 0.125], ["In", "16d", 0.5, 0.5, 0.5], ["O", "32e", 0.256, 0.256, 0.256]], "relaxed_in": "r²SCAN", "before_relaxation": {"source": "a calculated one from the Materials Project", "space_group": "Fd-3m", "origin_choice": 2, "cell": {"a": 9.055}, "sites": [["Zn", "8a", 0.125, 0.125, 0.125], ["In", "16d", 0.5, 0.5, 0.5], ["O", "32e", 0.2561, 0.2561, 0.2561]]}}, "notes_on_the_results": {"notes": ["Through its 4 O, Zn shares corners with 12 In. Through its 6 O, In shares edges with 6 In, and corners with 6 Zn.", "Learned potentials relaxed some other structures of this formula and put them higher, and DFT didn't calculate them, so one may still be lower. The nearest is in space group Pnma, and is estimated to lie about 40 meV per atom higher.", "No moments survive from a start with parallel spins.", "The band gap is indirect, from L to Γ. The least direct gap lies at Γ."]}, "run_times": {"relaxation_and_ground_state": ["The learned potential PET-MAD, first guess at the structure, which DFT may not use (14 atoms): 18 s on 4 vCPUs (AMD EPYC).", "r²SCAN single point, 2 runs (14 atoms): 5 s (6×6×6 k-mesh) and 12 s (4×4×4 k-mesh, spin-polarised) on 4 vCPUs (Intel Xeon).", "r²SCAN relaxation (14 atoms, 4×4×4 k-mesh, 4 steps): 4 s on 4 vCPUs (AMD EPYC 9R45).", "r²SCAN single point with band energies, 2 runs (14 atoms, 4×4×4 k-mesh): 5 s (bands at 12 k-points) and 10 s (bands at 32 k-points) on 4 vCPUs (AMD EPYC 9R45).", "Together these used 3.6 vCPU-minutes."]}}